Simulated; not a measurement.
{"formula": "Sr8Cu8O17", "space_group": "C2/m", "property": "electric field gradients and quadrupole couplings", "method": {"name": "r²SCAN", "program": "dft", "known_error": "In our tests on 74 crystals, none a known magnet or with a U, 83 quadrupole couplings lay typically 10% from the measured ones, but small ones can be far off, and in four salts with nearly degenerate d orbitals Fe's Mössbauer splittings were mostly 1.6 to 3 times too large."}, "notes": ["The gradients are for atoms at rest. Vzz is the tensor's principal value of largest size. A coupling is the size of eQVzz/h, for the isotope's tabulated quadrupole moment Q (Stone, IAEA, INDC(NDS)-0833, 2021). A site's number counts its element's sites in the structure's order.", "The gradients are those of the magnetic state, whose order, uneven filling of the orbitals or slight distortion can give a site a gradient or an asymmetry that the structure's symmetry forbids. Where it makes a site's atoms differ, the largest is given. An NQR line leaves out the hyperfine field of that order, which would split it.", "The remaining notes are on the crystal's structure and ground state.", "Without a U, r²SCAN can turn an insulating oxide or halide with moments into a metal.", "r²SCAN can give a metal moments that are too large, or that the real one lacks, and can choose the wrong order."], "caution": "Some of these results are doubtful; see the notes after them.", "structure": {"cell": {"a": 15.61, "b": 7.761, "c": 8.071, "beta": 118.88}, "sites": [["Sr", "4e", 0.25, 0.25, 0], ["Sr", "4g", 0, 0.2517, 0], ["Sr", "8j", 0.12, 0.2393, 0.5001], ["Cu", "4i", 0.0649, 0, 0.7608], ["Cu", "4i", 0.1886, 0, 0.2464], ["Cu", "4i", 0.3149, 0, 0.7522], ["Cu", "4i", 0.435, 0, 0.2405], ["O", "2c", 0, 0, 0.5], ["O", "4i", 0.0643, 0, 0.2338], ["O", "4i", 0.1971, 0, 0.7661], ["O", "4i", 0.3146, 0, 0.2541], ["O", "4i", 0.4378, 0, 0.7464], ["O", "8j", 0.0674, 0.255, 0.7695], ["O", "8j", 0.1889, 0.2501, 0.2554]], "relaxed_in": "r²SCAN", "starting_structure": "a calculated one from the Materials Project"}, "values": {"sites": {"Sr1": {"Vzz_1e21_V_per_m2": -7.48, "asymmetry": 0.37, "isotope": "87Sr", "quadrupole_coupling_size_MHz": 55.2, "highest_NQR_line_MHz": 9.09}, "Sr2": {"Vzz_1e21_V_per_m2": -7.22, "asymmetry": 0.04, "isotope": "87Sr", "quadrupole_coupling_size_MHz": 53.2, "highest_NQR_line_MHz": 8.87}, "Sr3": {"Vzz_1e21_V_per_m2": 5.85, "asymmetry": 0.61, "isotope": "87Sr", "quadrupole_coupling_size_MHz": 43.1, "highest_NQR_line_MHz": 6.96}, "Cu1": {"Vzz_1e21_V_per_m2": 3.92, "asymmetry": 0.01, "Vzz_axis": "towards a neighbouring O", "isotope": "63Cu", "quadrupole_coupling_size_MHz": 20.9, "highest_NQR_line_MHz": 10.4}, "Cu2": {"Vzz_1e21_V_per_m2": -1.19, "asymmetry": 0.83, "Vzz_axis": "along c", "isotope": "63Cu", "quadrupole_coupling_size_MHz": 6.35, "highest_NQR_line_MHz": 3.53}, "Cu3": {"Vzz_1e21_V_per_m2": -1.57, "asymmetry": 0.67, "Vzz_axis": "at 70° to its shortest bond (to O)", "isotope": "63Cu", "quadrupole_coupling_size_MHz": 8.37, "highest_NQR_line_MHz": 4.49}, "Cu4": {"Vzz_1e21_V_per_m2": 1.22, "asymmetry": 0.48, "Vzz_axis": "along a (towards a neighbouring O)", "isotope": "63Cu", "quadrupole_coupling_size_MHz": 6.49, "highest_NQR_line_MHz": 3.36}, "O1": {"Vzz_1e21_V_per_m2": 19.4, "asymmetry": 0.02, "isotope": "17O", "quadrupole_coupling_size_MHz": 12.0, "highest_NQR_line_MHz": 3.59}, "O2": {"Vzz_1e21_V_per_m2": 14.9, "asymmetry": 0.37, "isotope": "17O", "quadrupole_coupling_size_MHz": 9.21, "highest_NQR_line_MHz": 2.69}, "O3": {"Vzz_1e21_V_per_m2": 14.8, "asymmetry": 0.38, "isotope": "17O", "quadrupole_coupling_size_MHz": 9.18, "highest_NQR_line_MHz": 2.68}, "O4": {"Vzz_1e21_V_per_m2": 14.4, "asymmetry": 0.44, "isotope": "17O", "quadrupole_coupling_size_MHz": 8.9, "highest_NQR_line_MHz": 2.58}, "O5": {"Vzz_1e21_V_per_m2": 14.4, "asymmetry": 0.45, "isotope": "17O", "quadrupole_coupling_size_MHz": 8.9, "highest_NQR_line_MHz": 2.57}, "O6": {"Vzz_1e21_V_per_m2": 14.2, "asymmetry": 0.41, "isotope": "17O", "quadrupole_coupling_size_MHz": 8.81, "highest_NQR_line_MHz": 2.56}, "O7": {"Vzz_1e21_V_per_m2": 15.1, "asymmetry": 0.42, "isotope": "17O", "quadrupole_coupling_size_MHz": 9.36, "highest_NQR_line_MHz": 2.72}}}, "ground_state": {"method": "r²SCAN", "program": "dft", "energy_above_hull_meV_per_atom": 40, "magnetic_order": "ferrimagnetic", "kind_of_order_is_decided_in_this_method": false}, "notes_on_the_results": {"notes": ["At Cu1, a coarser mesh of k-points changes the gradient by 16%.", "At Cu2, a coarser mesh of k-points changes the gradient by 11%.", "At Cu3, a coarser mesh of k-points changes the gradient by 6%.", "At Cu4, a coarser mesh of k-points changes the gradient by 20%.", "By Löwdin's projections, Cu1's d orbitals hold 9.30 electrons, and dxy + dx²−y² − (dxz + dyz)/2 − dz² is −0.03, with z along the axis of Vzz; Cu3's d orbitals hold 9.35 electrons, and dxy + dx²−y² − (dxz + dyz)/2 − dz² is −0.35, with z along the axis of Vzz; Cu4's d orbitals hold 9.34 electrons, and dxy + dx²−y² − (dxz + dyz)/2 − dz² is +0.20, with z along the axis of Vzz. These counts move charge from anions to cations, so they compare only between sites with like neighbours, and to about 0.03 electron. A positive imbalance makes Vzz more positive, but uneven p orbitals, which aren't counted, often outweigh it.", "At Sr1, Sr2, Sr3, O1, O2, O3, O4, O5, O6 and O7, a coarser mesh of k-points may change the gradient by up to a quarter, or by 0.04 × 10²¹ V/m² where it is small.", "Where the asymmetry is near 1, Vzz's sign and axis say little."]}, "run_times": {"this_property": ["r²SCAN single point with electric field gradients (33 atoms, 245 k-points, spin-polarised): 5.2 min on 16 vCPUs (AMD EPYC).", "r²SCAN single point with electric field gradients (33 atoms, 135 k-points, spin-polarised): 7.1 min on 32 vCPUs (AMD EPYC).", "r²SCAN single point (33 atoms, 560 k-points, spin-polarised): 8.8 min on 16 vCPUs (AMD EPYC).", "Together these used 7.5 vCPU-hours."]}}